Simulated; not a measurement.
{"material": "monolayer GaSe on ZrTe₂", "family": "contacts to monolayer semiconductors", "design": {"channel": "GaSe", "contact": "ZrTe2", "face": null}, "system": "monolayer GaSe on ZrTe₂", "channel": "GaSe", "contact": "ZrTe₂", "contact_structure": "1T", "contact_face": "(0001)", "method": "One unstrained sheet on a slab of the contact, relaxed in r²SCAN+rVV10 by our DFT code, with 0.1 eV of Gaussian smearing, from a structure that the learned potential PET-MAD had chosen and relaxed. The free sheet's HSE06 band edges, with spin–orbit shifts from r²SCAN in VASP, are placed by the electrostatic potential at the sheet's innermost atoms. The values are the cells' weighted mean.", "check_against_measurements": {"summary": "Against published spectra of 18 monolayers on clean conductors (such as those of Bruix et al.), hole barriers were 0.20 eV off (root mean square, and 0.64 at worst), and the change from one channel to another 0.13 eV off, while three monolayer transistors' electron barriers (Xing et al. and Liu et al.) were 0.16 to 0.63 eV under the calculated ones. The change from one contact to another is much less sure: in those spectra it was 0.23 eV off, no better than predicting no change (0.20), and in devices, mostly of thicker flakes that were calculated as one sheet, it was 0.34 eV off against 0.42, a gain that rests on one laboratory's series, with only 5 of 14 large calculated changes measured at half their size or more. One more measured contact gave no result, as its relaxation didn't settle. A later comparison, with one spectrum each of MoSSe, WSSe, PtTe₂, phosphorene, arsenene and PbI₂ (such as that of Sakano et al.), was worse: their hole barriers were 0.38 eV off (0.73 for phosphorene), and a change of channel 0.41 eV, against 0.73 for predicting none. Beyond those, only the dichalcogenides of Mo and W, PtSe₂, InSe and GaSe were compared. The other properties, the metallic compounds and most of the other contacts weren't.", "properties": {"electron barrier": {"bar": "missed, with an error of 0.23 eV in a change of contact in spectra, against 0.20 for predicting no change, though it met the bar in devices and, over all the spectra, for a change of channel", "least_change_taken_as_resolved": "0.45 eV"}, "hole barrier": {"bar": "missed, with an error of 0.23 eV in a change of contact in spectra, against 0.20 for predicting no change, though it met the bar in devices and, over all the spectra, for a change of channel", "least_change_taken_as_resolved": "0.45 eV"}}, "failed": {"a barrier's change between two contacts, against spectra": "an error in a change of 0.23 eV, against a bar of 0.40 and 0.20 for predicting no change, though it beat that against devices"}}, "limits": "This is an ideal, clean and static contact to an undoped sheet, unlike a metal that is evaporated straight onto one. The free sheet's edges are moved rigidly, which leaves out the contact's screening of the gap and the mixing of their states. Barriers read from transistors can be far lower. Only pure Fe, Co and Ni have spin, and no charge density wave is looked for, though a contact's free top layer can relax into one. The sheet can shift one thin slab's work function by up to about 0.3 eV.", "definitions": "The electron barrier is the sheet's conduction edge less the Fermi level, and the hole barrier the Fermi level less its valence edge. The spacing is between the two facing planes of atoms. The work of separation parts the two without letting either relax.", "free_sheet": {"structure": "GaSe type", "lattice_A": [3.75, 3.75], "ionisation_energy_eV": 6.312, "electron_affinity_eV": 3.324}, "values": {"electron_barrier_eV": 1.586, "hole_barrier_eV": 1.401, "work_function_of_slab_underside_eV": 5.011, "vacuum_level_change_on_adding_sheet_eV": -0.096, "rigid_work_of_separation_J_per_m2": 0.222, "spacing_between_outer_planes_A": 3.638}, "cells": [{"contact_thickness": "2 layers", "contact_strains": [-0.022, -0.022], "area_A2": 158.34, "weight": 0.193, "values": {"electron_barrier_eV": 1.542, "hole_barrier_eV": 1.446, "work_function_of_slab_underside_eV": 4.981, "vacuum_level_change_on_adding_sheet_eV": -0.11, "rigid_work_of_separation_J_per_m2": 0.228, "spacing_between_outer_planes_A": 3.609}, "largest_force_eV_per_A": 0.003, "structure_from_learned_potential": {"cell_A": [[-3.75, 12.991, 0.0], [-9.376, -9.743, 0.0], [0.0, 0.0, 33.061]], "symbols": ["Ga", "Ga", "Se", "Se", "Ga", "Ga", "Se", "Se", "Ga", "Ga", "Se", "Se", "Ga", "Ga", "Se", "Se", "Ga", "Ga", "Se", "Se", "Ga", "Ga", "Se", "Se", "Ga", "Ga", "Se", "Se", "Ga", "Ga", "Se", "Se", "Ga", "Ga", "Se", "Se", "Ga", "Ga", "Se", "Se", "Ga", "Ga", "Se", "Se", "Ga", "Ga", "Se", "Se", "Ga", "Ga", "Se", "Se", "Te", "Te", "Te", "Te", "Te", "Te", "Te", "Te", "Te", "Te", "Te", "Te", "Zr", "Zr", "Zr", "Zr", "Zr", "Zr", "Zr", "Zr", "Zr", "Zr", "Zr", "Zr", "Te", "Te", "Te", "Te", "Te", "Te", "Te", "Te", "Te", "Te", "Te", "Te", "Te", "Te", "Te", "Te", "Te", "Te", "Te", "Te", "Te", "Te", "Te", "Te", "Zr", "Zr", "Zr", "Zr", "Zr", "Zr", "Zr", "Zr", "Zr", "Zr", "Zr", "Zr", "Te", "Te", "Te", "Te", "Te", "Te", "Te", "Te", "Te", "Te", "Te", "Te"], "positions_A": [[-19.088, -4.828, 24.855], [-19.084, -4.832, 22.407], [-19.096, -2.667, 26.038], [-19.11, -2.669, 21.247], [-20.979, -1.591, 24.876], [-20.981, -1.602, 22.433], [-20.967, 0.574, 26.06], [-20.992, 0.577, 21.309], [-22.849, 1.671, 24.919], [-22.849, 1.672, 22.482], [-22.839, 3.85, 26.061], [-22.825, 3.827, 21.311], [-17.23, -1.584, 24.855], [-17.234, -1.584, 22.407], [-17.214, 0.582, 26.029], [-17.234, 0.578, 21.246], [-19.098, 1.658, 24.875], [-19.096, 1.656, 22.431], [-19.081, 3.83, 26.036], [-19.093, 3.814, 21.264], [-20.957, 4.92, 24.88], [-20.946, 4.923, 22.437], [-20.964, 7.091, 26.038], [-20.954, 7.074, 21.248], [-15.35, 1.671, 24.842], [-15.354, 1.675, 22.393], [-15.346, 3.837, 26.012], [-15.345, 3.835, 21.219], [-17.22, 4.919, 24.841], [-17.213, 4.921, 22.391], [-17.23, 7.08, 26.026], [-17.222, 7.098, 21.242], [-19.098, 8.175, 24.853], [-19.094, 8.179, 22.405], [-19.105, 10.335, 26.037], [-19.097, 10.349, 21.246], [-11.588, 1.677, 24.875], [-11.587, 1.68, 22.431], [-11.596, 3.849, 26.028], [-11.58, 3.831, 21.245], [-13.472, 4.917, 24.839], [-13.472, 4.911, 22.389], [-13.486, 7.074, 26.033], [-13.489, 7.092, 21.257], [-15.358, 8.173, 24.869], [-15.358, 8.172, 22.424], [-15.364, 10.333, 26.058], [-15.348, 10.358, 21.305], [-17.232, 11.426, 24.877], [-17.239, 11.434, 22.433], [-17.225, 13.596, 26.036], [-17.205, 13.594, 21.262], [-0.008, -0.002, 17.664], [-1.859, 6.493, 17.639], [-2.801, 2.714, 17.665], [-3.755, -1.062, 17.664], [-4.683, -4.853, 17.68], [-4.689, 9.196, 17.658], [-5.619, 5.413, 17.68], [-6.576, 1.642, 17.656], [-7.497, -2.139, 17.636], [-8.424, -5.942, 17.659], [-9.388, 4.336, 17.677], [-10.329, 0.541, 17.635], [-2.186, 0.538, 15.847], [-4.061, 7.022, 15.849], [-4.995, 3.247, 15.855], [-5.936, -0.53, 15.838], [-6.862, -4.329, 15.849], [-6.876, 9.743, 15.856], [-7.811, 5.952, 15.872], [-8.758, 2.169, 15.845], [-9.685, -1.628, 15.824], [-10.611, -5.423, 15.841], [-11.562, 4.864, 15.855], [-12.511, 1.072, 15.838], [-5.32, 11.372, 14.029], [-3.436, 4.873, 14.033], [-4.373, 1.099, 14.029], [-5.306, -2.696, 14.032], [-9.992, 6.501, 14.044], [-6.255, 7.58, 14.045], [-7.19, 3.806, 14.043], [-8.126, 0.018, 14.02], [-9.051, -3.788, 14.022], [-9.994, -7.575, 14.03], [-10.944, 2.717, 14.03], [-11.884, -1.084, 14.022], [0.0, 0.0, 10.629], [-1.875, 6.496, 10.629], [-2.813, 2.706, 10.629], [-3.75, -1.083, 10.629], [-4.688, -4.872, 10.629], [-4.688, 9.202, 10.629], [-5.625, 5.413, 10.629], [-6.563, 1.624, 10.629], [-7.5, -2.165, 10.629], [-8.438, -5.954, 10.629], [-9.376, 4.33, 10.629], [-10.313, 0.541, 10.629], [-2.188, 0.541, 8.816], [-4.063, 7.037, 8.816], [-5.0, 3.248, 8.816], [-5.938, -0.541, 8.816], [-6.875, -4.33, 8.816], [-6.875, 9.743, 8.816], [-7.813, 5.954, 8.816], [-8.751, 2.165, 8.816], [-9.688, -1.624, 8.816], [-10.626, -5.413, 8.816], [-11.563, 4.872, 8.816], [-12.501, 1.083, 8.816], [-5.313, 11.367, 7.0], [-3.438, 4.872, 7.0], [-4.375, 1.083, 7.0], [-5.313, -2.706, 7.0], [-10.001, 6.496, 7.0], [-6.25, 7.578, 7.0], [-7.188, 3.789, 7.0], [-8.126, 0.0, 7.0], [-9.063, -3.789, 7.0], [-10.001, -7.578, 7.0], [-10.938, 2.706, 7.0], [-11.876, -1.083, 7.0]]}, "structure_after_dft": {"cell_A": [[-3.75, 12.991, 0.0], [-9.376, -9.743, 0.0], [0.0, 0.0, 33.061]], "symbols": ["Ga", "Ga", "Se", "Se", "Ga", "Ga", "Se", "Se", "Ga", "Ga", "Se", "Se", "Ga", "Ga", "Se", "Se", "Ga", "Ga", "Se", "Se", "Ga", "Ga", "Se", "Se", "Ga", "Ga", "Se", "Se", "Ga", "Ga", "Se", "Se", "Ga", "Ga", "Se", "Se", "Ga", "Ga", "Se", "Se", "Ga", "Ga", "Se", "Se", "Ga", "Ga", "Se", "Se", "Ga", "Ga", "Se", "Se", "Te", "Te", "Te", "Te", "Te", "Te", "Te", "Te", "Te", "Te", "Te", "Te", "Zr", "Zr", "Zr", "Zr", "Zr", "Zr", "Zr", "Zr", "Zr", "Zr", "Zr", "Zr", "Te", "Te", "Te", "Te", "Te", "Te", "Te", "Te", "Te", "Te", "Te", "Te", "Te", "Te", "Te", "Te", "Te", "Te", "Te", "Te", "Te", "Te", "Te", "Te", "Zr", "Zr", "Zr", "Zr", "Zr", "Zr", "Zr", "Zr", "Zr", "Zr", "Zr", "Zr", "Te", "Te", "Te", "Te", "Te", "Te", "Te", "Te", "Te", "Te", "Te", "Te"], "positions_A": [[-19.091, -4.828, 24.789], [-19.087, -4.832, 22.354], [-19.095, -2.667, 25.958], [-19.109, -2.669, 21.191], [-20.976, -1.59, 24.807], [-20.98, -1.6, 22.377], [-20.968, 0.576, 25.971], [-20.987, 0.574, 21.246], [-22.848, 1.671, 24.833], [-22.849, 1.671, 22.409], [-22.842, 3.846, 25.971], [-22.829, 3.832, 21.246], [-17.227, -1.582, 24.788], [-17.232, -1.584, 22.354], [-17.214, 0.58, 25.954], [-17.229, 0.578, 21.192], [-19.094, 1.662, 24.807], [-19.092, 1.656, 22.377], [-19.085, 3.832, 25.958], [-19.091, 3.816, 21.211], [-20.96, 4.922, 24.809], [-20.948, 4.923, 22.379], [-20.967, 7.09, 25.958], [-20.958, 7.077, 21.193], [-15.35, 1.672, 24.783], [-15.353, 1.675, 22.348], [-15.346, 3.835, 25.944], [-15.347, 3.835, 21.174], [-17.219, 4.92, 24.784], [-17.214, 4.92, 22.348], [-17.231, 7.08, 25.954], [-17.226, 7.092, 21.189], [-19.097, 8.172, 24.788], [-19.095, 8.177, 22.353], [-19.104, 10.332, 25.958], [-19.099, 10.344, 21.189], [-11.592, 1.677, 24.805], [-11.59, 1.682, 22.375], [-11.595, 3.846, 25.953], [-11.585, 3.835, 21.191], [-13.472, 4.915, 24.782], [-13.474, 4.912, 22.346], [-13.481, 7.075, 25.956], [-13.49, 7.088, 21.206], [-15.355, 8.168, 24.804], [-15.361, 8.168, 22.373], [-15.36, 10.332, 25.97], [-15.353, 10.351, 21.242], [-17.232, 11.422, 24.806], [-17.239, 11.432, 22.375], [-17.225, 13.59, 25.957], [-17.21, 13.594, 21.207], [-0.009, -0.008, 17.6], [-1.861, 6.485, 17.577], [-2.801, 2.704, 17.601], [-3.753, -1.069, 17.6], [-4.683, -4.861, 17.616], [-4.691, 9.191, 17.598], [-5.619, 5.406, 17.617], [-6.571, 1.635, 17.595], [-7.496, -2.149, 17.575], [-8.426, -5.953, 17.597], [-9.387, 4.329, 17.614], [-10.328, 0.535, 17.574], [-2.188, 0.542, 15.781], [-4.063, 7.029, 15.791], [-4.997, 3.252, 15.793], [-5.936, -0.527, 15.778], [-6.867, -4.327, 15.79], [-6.878, 9.746, 15.795], [-7.813, 5.955, 15.813], [-8.758, 2.171, 15.788], [-9.687, -1.624, 15.769], [-10.615, -5.42, 15.779], [-11.564, 4.868, 15.792], [-12.513, 1.077, 15.779], [-5.321, 11.365, 13.976], [-3.436, 4.868, 13.981], [-4.373, 1.093, 13.976], [-5.308, -2.703, 13.981], [-9.992, 6.493, 13.992], [-6.256, 7.574, 13.993], [-7.189, 3.799, 13.992], [-8.126, 0.011, 13.972], [-9.053, -3.794, 13.973], [-9.994, -7.583, 13.976], [-10.944, 2.708, 13.979], [-11.885, -1.089, 13.973], [0.0, 0.0, 10.77], [-1.875, 6.496, 10.77], [-2.813, 2.706, 10.77], [-3.75, -1.083, 10.77], [-4.688, -4.872, 10.77], [-4.688, 9.202, 10.77], [-5.625, 5.413, 10.77], [-6.563, 1.624, 10.77], [-7.5, -2.165, 10.77], [-8.438, -5.954, 10.77], [-9.376, 4.33, 10.77], [-10.313, 0.541, 10.77], [-2.188, 0.541, 8.965], [-4.063, 7.037, 8.965], [-5.0, 3.248, 8.965], [-5.938, -0.541, 8.965], [-6.875, -4.33, 8.965], [-6.875, 9.743, 8.965], [-7.813, 5.954, 8.965], [-8.751, 2.165, 8.965], [-9.688, -1.624, 8.965], [-10.626, -5.413, 8.965], [-11.563, 4.872, 8.965], [-12.501, 1.083, 8.965], [-5.313, 11.367, 7.152], [-3.438, 4.872, 7.152], [-4.375, 1.083, 7.152], [-5.313, -2.706, 7.152], [-10.001, 6.496, 7.152], [-6.25, 7.578, 7.152], [-7.188, 3.789, 7.152], [-8.126, 0.0, 7.152], [-9.063, -3.789, 7.152], [-10.001, -7.578, 7.152], [-10.938, 2.706, 7.152], [-11.876, -1.083, 7.152]]}}, {"contact_thickness": "2 layers", "contact_strains": [0.044, -0.0335], "area_A2": 194.88, "weight": 0.807, "values": {"electron_barrier_eV": 1.597, "hole_barrier_eV": 1.391, "work_function_of_slab_underside_eV": 5.018, "vacuum_level_change_on_adding_sheet_eV": -0.092, "rigid_work_of_separation_J_per_m2": 0.22, "spacing_between_outer_planes_A": 3.645}, "largest_force_eV_per_A": 0.017, "structure_from_learned_potential": {"cell_A": [[-3.75, 12.991, 0.0], [-15.001, 0.0, 0.0], [0.0, 0.0, 32.811]], "symbols": ["Ga", "Ga", "Se", "Se", "Ga", "Ga", "Se", "Se", "Ga", "Ga", "Se", "Se", "Ga", "Ga", "Se", "Se", "Ga", "Ga", "Se", "Se", "Ga", "Ga", "Se", "Se", "Ga", "Ga", "Se", "Se", "Ga", "Ga", "Se", "Se", "Ga", "Ga", "Se", "Se", "Ga", "Ga", "Se", "Se", "Ga", "Ga", "Se", "Se", "Ga", "Ga", "Se", "Se", "Ga", "Ga", "Se", "Se", "Ga", "Ga", "Se", "Se", "Ga", "Ga", "Se", "Se", "Ga", "Ga", "Se", "Se", "Te", "Te", "Te", "Te", "Te", "Te", "Te", "Te", "Te", "Te", "Te", "Te", "Te", "Te", "Zr", "Zr", "Zr", "Zr", "Zr", "Zr", "Zr", "Zr", "Zr", "Zr", "Zr", "Zr", "Zr", "Zr", "Te", "Te", "Te", "Te", "Te", "Te", "Te", "Te", "Te", "Te", "Te", "Te", "Te", "Te", "Te", "Te", "Te", "Te", "Te", "Te", "Te", "Te", "Te", "Te", "Te", "Te", "Te", "Te", "Zr", "Zr", "Zr", "Zr", "Zr", "Zr", "Zr", "Zr", "Zr", "Zr", "Zr", "Zr", "Zr", "Zr", "Te", "Te", "Te", "Te", "Te", "Te", "Te", "Te", "Te", "Te", "Te", "Te", "Te", "Te"], "positions_A": [[-14.966, 11.15, 24.624], [-14.97, 11.138, 22.182], [-14.954, 13.314, 25.81], [-14.978, 13.316, 21.06], [-16.834, 14.411, 24.667], [-16.832, 14.412, 22.232], [-16.825, 16.591, 25.805], [-16.807, 16.564, 21.055], [-18.699, 17.666, 24.617], [-18.693, 17.671, 22.174], [-18.708, 19.837, 25.77], [-18.696, 19.821, 20.987], [-20.585, 20.906, 24.585], [-20.586, 20.899, 22.138], [-20.598, 23.062, 25.782], [-20.61, 23.082, 21.012], [-11.215, 11.154, 24.597], [-11.22, 11.149, 22.151], [-11.201, 13.316, 25.78], [-11.221, 13.316, 21.002], [-13.084, 14.397, 24.628], [-13.082, 14.39, 22.187], [-13.063, 16.574, 25.78], [-13.073, 16.545, 21.018], [-14.943, 17.658, 24.621], [-14.928, 17.66, 22.18], [-14.947, 19.831, 25.771], [-14.945, 19.808, 20.987], [-16.826, 20.902, 24.594], [-16.822, 20.899, 22.147], [-16.832, 23.062, 25.779], [-16.852, 23.064, 20.992], [-7.471, 11.17, 24.597], [-7.478, 11.177, 22.154], [-7.469, 13.331, 25.78], [-7.454, 13.351, 21.006], [-9.339, 14.409, 24.597], [-9.344, 14.413, 22.151], [-9.326, 16.58, 25.758], [-9.318, 16.567, 20.97], [-11.2, 17.654, 24.58], [-11.188, 17.655, 22.133], [-11.204, 19.822, 25.746], [-11.205, 19.818, 20.963], [-13.08, 20.906, 24.578], [-13.074, 20.908, 22.13], [-13.087, 23.065, 25.764], [-13.091, 23.081, 20.978], [-3.721, 11.167, 24.622], [-3.727, 11.168, 22.182], [-3.724, 13.329, 25.808], [-3.707, 13.353, 21.065], [-5.591, 14.423, 24.628], [-5.597, 14.437, 22.187], [-5.585, 16.596, 25.781], [-5.554, 16.59, 21.006], [-7.455, 17.663, 24.582], [-7.453, 17.667, 22.134], [-7.465, 19.829, 25.748], [-7.458, 19.829, 20.963], [-9.338, 20.911, 24.57], [-9.336, 20.912, 22.122], [-9.351, 23.066, 25.767], [-9.349, 23.1, 20.997], [0.139, -0.096, 17.39], [-2.826, 2.68, 17.435], [-6.846, 1.778, 17.436], [-10.856, 0.86, 17.392], [-1.749, 6.41, 17.442], [-5.778, 5.488, 17.456], [-9.813, 4.576, 17.418], [-13.821, 3.628, 17.4], [-4.682, 9.19, 17.428], [-8.728, 8.274, 17.436], [-12.748, 7.353, 17.423], [-7.638, 11.964, 17.425], [-11.661, 11.062, 17.423], [-15.66, 10.134, 17.408], [-0.551, 2.091, 15.654], [-3.496, 4.875, 15.691], [-7.512, 3.964, 15.684], [-11.531, 3.04, 15.647], [-2.407, 8.585, 15.669], [-6.437, 7.664, 15.685], [-10.464, 6.754, 15.663], [-14.481, 5.816, 15.659], [-5.359, 11.363, 15.658], [-9.381, 10.451, 15.666], [-13.391, 9.529, 15.652], [-4.564, 1.163, 15.676], [-8.57, 0.252, 15.658], [-16.335, 12.305, 15.64], [-2.286, 0.573, 13.904], [-5.227, 3.369, 13.924], [-9.232, 2.453, 13.904], [-13.263, 1.514, 13.891], [-4.155, 7.066, 13.923], [-8.167, 6.155, 13.916], [-12.194, 5.237, 13.896], [-1.224, 4.296, 13.91], [-7.097, 9.848, 13.908], [-11.11, 8.942, 13.893], [-15.136, 8.007, 13.898], [-10.038, 12.649, 13.902], [-14.048, 11.723, 13.888], [-18.077, 10.773, 13.898], [0.0, 0.0, 10.528], [-2.947, 2.784, 10.528], [-6.965, 1.856, 10.528], [-10.983, 0.928, 10.528], [-1.875, 6.496, 10.528], [-5.893, 5.568, 10.528], [-9.911, 4.64, 10.528], [-13.93, 3.712, 10.528], [-4.822, 9.279, 10.528], [-8.84, 8.352, 10.528], [-12.858, 7.424, 10.528], [-7.768, 12.063, 10.528], [-11.786, 11.135, 10.528], [-15.805, 10.207, 10.528], [-0.625, 2.165, 8.766], [-3.572, 4.949, 8.766], [-7.59, 4.021, 8.766], [-11.608, 3.093, 8.766], [-2.5, 8.661, 8.766], [-6.518, 7.733, 8.766], [-10.536, 6.805, 8.766], [-14.554, 5.877, 8.766], [-5.447, 11.445, 8.766], [-9.465, 10.517, 8.766], [-13.483, 9.589, 8.766], [-4.643, 1.237, 8.766], [-8.661, 0.309, 8.766], [-16.43, 12.373, 8.766], [-2.322, 0.619, 7.0], [-5.268, 3.402, 7.0], [-9.286, 2.474, 7.0], [-13.304, 1.547, 7.0], [-4.197, 7.114, 7.0], [-8.215, 6.186, 7.0], [-12.233, 5.258, 7.0], [-1.25, 4.33, 7.0], [-7.143, 9.898, 7.0], [-11.161, 8.97, 7.0], [-15.18, 8.042, 7.0], [-10.09, 12.682, 7.0], [-14.108, 11.754, 7.0], [-18.126, 10.826, 7.0]]}, "structure_after_dft": {"cell_A": [[-3.75, 12.991, 0.0], [-15.001, 0.0, 0.0], [0.0, 0.0, 32.811]], "symbols": ["Ga", "Ga", "Se", "Se", "Ga", "Ga", "Se", "Se", "Ga", "Ga", "Se", "Se", "Ga", "Ga", "Se", "Se", "Ga", "Ga", "Se", "Se", "Ga", "Ga", "Se", "Se", "Ga", "Ga", "Se", "Se", "Ga", "Ga", "Se", "Se", "Ga", "Ga", "Se", "Se", "Ga", "Ga", "Se", "Se", "Ga", "Ga", "Se", "Se", "Ga", "Ga", "Se", "Se", "Ga", "Ga", "Se", "Se", "Ga", "Ga", "Se", "Se", "Ga", "Ga", "Se", "Se", "Ga", "Ga", "Se", "Se", "Te", "Te", "Te", "Te", "Te", "Te", "Te", "Te", "Te", "Te", "Te", "Te", "Te", "Te", "Zr", "Zr", "Zr", "Zr", "Zr", "Zr", "Zr", "Zr", "Zr", "Zr", "Zr", "Zr", "Zr", "Zr", "Te", "Te", "Te", "Te", "Te", "Te", "Te", "Te", "Te", "Te", "Te", "Te", "Te", "Te", "Te", "Te", "Te", "Te", "Te", "Te", "Te", "Te", "Te", "Te", "Te", "Te", "Te", "Te", "Zr", "Zr", "Zr", "Zr", "Zr", "Zr", "Zr", "Zr", "Zr", "Zr", "Zr", "Zr", "Zr", "Zr", "Te", "Te", "Te", "Te", "Te", "Te", "Te", "Te", "Te", "Te", "Te", "Te", "Te", "Te"], "positions_A": [[-14.963, 11.15, 24.613], [-14.967, 11.142, 22.183], [-14.954, 13.314, 25.782], [-14.972, 13.315, 21.049], [-16.833, 14.41, 24.643], [-16.83, 14.411, 22.219], [-16.827, 16.588, 25.776], [-16.812, 16.567, 21.043], [-18.702, 17.664, 24.604], [-18.695, 17.668, 22.173], [-18.708, 19.833, 25.753], [-18.7, 19.822, 20.987], [-20.587, 20.902, 24.581], [-20.587, 20.898, 22.145], [-20.594, 23.058, 25.762], [-20.606, 23.078, 21.014], [-11.213, 11.155, 24.59], [-11.218, 11.152, 22.156], [-11.202, 13.317, 25.76], [-11.218, 13.317, 21.0], [-13.082, 14.399, 24.616], [-13.081, 14.393, 22.186], [-13.068, 16.574, 25.758], [-13.077, 16.551, 21.016], [-14.946, 17.659, 24.609], [-14.936, 17.66, 22.179], [-14.95, 19.83, 25.752], [-14.948, 19.812, 20.99], [-16.829, 20.903, 24.587], [-16.826, 20.9, 22.151], [-16.831, 23.061, 25.761], [-16.848, 23.065, 20.992], [-7.469, 11.169, 24.591], [-7.475, 11.177, 22.159], [-7.468, 13.33, 25.76], [-7.454, 13.346, 21.004], [-9.339, 14.409, 24.588], [-9.341, 14.412, 22.154], [-9.329, 16.577, 25.742], [-9.325, 16.568, 20.974], [-11.202, 17.655, 24.577], [-11.195, 17.656, 22.141], [-11.207, 19.822, 25.734], [-11.209, 19.82, 20.972], [-13.08, 20.908, 24.576], [-13.077, 20.911, 22.14], [-13.087, 23.066, 25.749], [-13.09, 23.08, 20.98], [-3.719, 11.164, 24.615], [-3.723, 11.166, 22.187], [-3.72, 13.328, 25.781], [-3.706, 13.344, 21.053], [-5.589, 14.42, 24.614], [-5.591, 14.43, 22.185], [-5.587, 16.592, 25.758], [-5.56, 16.586, 21.003], [-7.458, 17.661, 24.574], [-7.456, 17.665, 22.137], [-7.465, 19.824, 25.737], [-7.461, 19.829, 20.967], [-9.337, 20.908, 24.57], [-9.336, 20.91, 22.134], [-9.35, 23.064, 25.751], [-9.347, 23.094, 21.002], [0.137, -0.098, 17.329], [-2.823, 2.68, 17.37], [-6.84, 1.773, 17.372], [-10.853, 0.854, 17.333], [-1.745, 6.408, 17.375], [-5.772, 5.485, 17.39], [-9.806, 4.569, 17.356], [-13.817, 3.624, 17.338], [-4.681, 9.187, 17.363], [-8.723, 8.268, 17.367], [-12.742, 7.346, 17.355], [-7.638, 11.96, 17.359], [-11.655, 11.055, 17.358], [-15.659, 10.129, 17.347], [-0.55, 2.099, 15.587], [-3.494, 4.883, 15.625], [-7.51, 3.967, 15.619], [-11.53, 3.043, 15.583], [-2.41, 8.596, 15.604], [-6.435, 7.669, 15.616], [-10.46, 6.753, 15.594], [-14.479, 5.82, 15.593], [-5.361, 11.373, 15.592], [-9.381, 10.454, 15.595], [-13.393, 9.534, 15.587], [-4.563, 1.17, 15.609], [-8.571, 0.256, 15.595], [-16.337, 12.313, 15.578], [-2.286, 0.575, 13.835], [-5.226, 3.369, 13.856], [-9.23, 2.451, 13.838], [-13.261, 1.514, 13.824], [-4.151, 7.069, 13.854], [-8.163, 6.152, 13.847], [-12.192, 5.234, 13.829], [-1.222, 4.296, 13.842], [-7.094, 9.849, 13.838], [-11.11, 8.938, 13.827], [-15.134, 8.008, 13.832], [-10.038, 12.648, 13.836], [-14.048, 11.723, 13.824], [-18.075, 10.778, 13.83], [0.0, 0.0, 10.603], [-2.947, 2.784, 10.603], [-6.965, 1.856, 10.603], [-10.983, 0.928, 10.603], [-1.875, 6.496, 10.603], [-5.893, 5.568, 10.603], [-9.911, 4.64, 10.603], [-13.93, 3.712, 10.603], [-4.822, 9.279, 10.603], [-8.84, 8.352, 10.603], [-12.858, 7.424, 10.603], [-7.768, 12.063, 10.603], [-11.786, 11.135, 10.603], [-15.805, 10.207, 10.603], [-0.625, 2.165, 8.84], [-3.572, 4.949, 8.84], [-7.59, 4.021, 8.84], [-11.608, 3.093, 8.84], [-2.5, 8.661, 8.84], [-6.518, 7.733, 8.84], [-10.536, 6.805, 8.84], [-14.554, 5.877, 8.84], [-5.447, 11.445, 8.84], [-9.465, 10.517, 8.84], [-13.483, 9.589, 8.84], [-4.643, 1.237, 8.84], [-8.661, 0.309, 8.84], [-16.43, 12.373, 8.84], [-2.322, 0.619, 7.072], [-5.268, 3.402, 7.072], [-9.286, 2.474, 7.072], [-13.304, 1.547, 7.072], [-4.197, 7.114, 7.072], [-8.215, 6.186, 7.072], [-12.233, 5.258, 7.072], [-1.25, 4.33, 7.072], [-7.143, 9.898, 7.072], [-11.161, 8.97, 7.072], [-15.18, 8.042, 7.072], [-10.09, 12.682, 7.072], [-14.108, 11.754, 7.072], [-18.126, 10.826, 7.072]]}}], "run_times": ["starting structure from the learned potential PET-MAD, 2 runs (124 to 148 atoms): 38 to 50 s each on 16 vCPUs (Intel Xeon).", "r²SCAN+rVV10 relaxation in our DFT code, 2 runs (124 to 148 atoms): 1,458 to 1,631 s each on 60 vCPUs (AMD EPYC, Intel Xeon).", "r²SCAN+rVV10 single point in our DFT code, 2 runs (124 to 148 atoms): 261 to 275 s each on 60 vCPUs (Intel Xeon).", "r²SCAN+rVV10 single points on the whole and its two parts in our DFT code, 2 runs (124 to 148 atoms): 253 to 380 s each on 60 vCPUs (AMD EPYC)."]}